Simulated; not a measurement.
{"series": "Ions by the loss of F from GeFX3, in the gas", "what_changes": "the ligand X", "about": "These values are gathered from the members' own records, and the series may have further members that aren't given here. A pair of members is compared in the methods that have both. The methods disagree on it if two put it in opposite orders, each by more than any stated margin, and it's otherwise too close to tell if one is within that margin. Signs are counted likewise. A percentage is null where the mean size is within the margin. Agreement between methods doesn't show that they're right.", "quantities": [{"quantity": "the threshold at 0 K of dissociative attachment, with the electron on what is lost, in eV", "methods_and_checks": ["A threshold is the least energy that an electron has to bring for the parts at rest, with no barrier or resonance calculated, and a negative one means that the step gives out energy. Single points in PySCF, in a triple-zeta basis with diffuse functions (quadruple zeta for CCSD(T)), on ωB97X-D3(BJ) structures, with a shared spin–orbit shift and, unless the value is vertical, zero-point energy. A member may never have been made. Each ion has the lowest form that any start reached. Other isomers weren't searched for, and may lie lower. Thresholds of attachment aren't checked against measurements."], "members": [{"member": "e⁻ + GeH3F → GeH3 + F⁻ (X = H)", "ωB97M-V": 1.99, "PBE0-D3(BJ)": 1.97, "r²SCAN-D4": 1.97, "B2GP-PLYP-D3(BJ)": 2.0, "CCSD(T)": 2.04}, {"member": "e⁻ + GeMe3F → GeMe3 + F⁻ (X = Me)", "ωB97M-V": 2.43, "PBE0-D3(BJ)": 2.38, "r²SCAN-D4": 2.41, "B2GP-PLYP-D3(BJ)": 2.41, "CCSD(T)": 2.49}, {"member": "e⁻ + GeFCl3 → GeCl3 + F⁻ (X = Cl)", "ωB97M-V": 1.73, "PBE0-D3(BJ)": 1.68, "r²SCAN-D4": 1.7, "B2GP-PLYP-D3(BJ)": 1.73, "CCSD(T)": 1.87}, {"member": "e⁻ + GeFBr3 → GeBr3 + F⁻ (X = Br)", "ωB97M-V": 1.59, "PBE0-D3(BJ)": 1.53, "r²SCAN-D4": 1.56, "B2GP-PLYP-D3(BJ)": 1.57, "CCSD(T)": 1.71}, {"member": "e⁻ + GeFI3 → GeI3 + F⁻ (X = I)", "ωB97M-V": 1.44, "PBE0-D3(BJ)": 1.37, "r²SCAN-D4": 1.39, "B2GP-PLYP-D3(BJ)": 1.4, "CCSD(T)": 1.51}, {"member": "e⁻ + GeF(NH2)3 → Ge(NH2)3 + F⁻ (X = NH2, amido)", "ωB97M-V": 2.27, "PBE0-D3(BJ)": 2.21, "r²SCAN-D4": 2.17, "B2GP-PLYP-D3(BJ)": 2.26, "CCSD(T)": 2.37}, {"member": "e⁻ + GeF(OH)3 → Ge(OH)3 + F⁻ (X = OH, hydroxo)", "ωB97M-V": 2.1, "PBE0-D3(BJ)": 2.07, "r²SCAN-D4": 2.05, "B2GP-PLYP-D3(BJ)": 2.12, "CCSD(T)": 2.27}], "agreement": {"margin": 0.05, "all methods": {"on_each_member's_sign": {"agree": 7, "disagree": 0}, "on_each_pair's_order": {"agree": 21, "disagree": 0}}, "PBE0-D3(BJ) against ωB97M-V": {"on_each_member's_sign": {"agree": 7, "disagree": 0}, "on_each_pair's_order": {"agree": 21, "disagree": 0}, "mean_difference": -0.0486, "mean_absolute_difference_as_percent_of_the_mean_size": 2.5, "mean_absolute_difference_in_changes_between_members_as_percent_of_their_mean_size": 4.7}, "r²SCAN-D4 against ωB97M-V": {"on_each_member's_sign": {"agree": 7, "disagree": 0}, "on_each_pair's_order": {"agree": 21, "disagree": 0}, "mean_difference": -0.0429, "mean_absolute_difference_as_percent_of_the_mean_size": 2.2, "mean_absolute_difference_in_changes_between_members_as_percent_of_their_mean_size": 6.8}, "B2GP-PLYP-D3(BJ) against ωB97M-V": {"on_each_member's_sign": {"agree": 7, "disagree": 0}, "on_each_pair's_order": {"agree": 21, "disagree": 0}, "mean_difference": -0.00857, "mean_absolute_difference_as_percent_of_the_mean_size": 0.9, "mean_absolute_difference_in_changes_between_members_as_percent_of_their_mean_size": 5.5}, "CCSD(T) against ωB97M-V": {"on_each_member's_sign": {"agree": 7, "disagree": 0}, "on_each_pair's_order": {"agree": 21, "disagree": 0}, "mean_difference": 0.101, "mean_absolute_difference_as_percent_of_the_mean_size": 5.2, "mean_absolute_difference_in_changes_between_members_as_percent_of_their_mean_size": 12.1}}}, {"quantity": "the threshold at 0 K of dissociative ionisation, in eV", "methods_and_checks": ["A threshold is the least energy that an electron has to bring for the parts at rest, with no barrier or resonance calculated, and a negative one means that the step gives out energy. Single points in PySCF, in a triple-zeta basis with diffuse functions (quadruple zeta for CCSD(T)), on ωB97X-D3(BJ) structures, with a shared spin–orbit shift and, unless the value is vertical, zero-point energy. A member may never have been made. Each ion has the lowest form that any start reached. Other isomers weren't searched for, and may lie lower. The check that follows covers only the members that are marked as within it. On 16 measured thresholds of dissociative ionisation (of halomethanes, three hydrides and three carbonyls), ωB97M-V is off by a mean of 0.25 eV (2.1%), which passes the limit of 3% that was set beforehand, as do its trends."], "members": [{"member": "e⁻ + GeH3F → GeH3⁺ + F + 2 e⁻ (X = H)", "ωB97M-V": 13.22, "PBE0-D3(BJ)": 13.2, "r²SCAN-D4": 13.41, "B2GP-PLYP-D3(BJ)": 13.26, "CCSD(T)": 13.35}, {"member": "e⁻ + GeMe3F → GeMe3⁺ + F + 2 e⁻ (X = Me)", "ωB97M-V": 12.0, "PBE0-D3(BJ)": 11.87, "r²SCAN-D4": 12.06, "B2GP-PLYP-D3(BJ)": 12.01, "CCSD(T)": 12.16}, {"member": "e⁻ + GeFCl3 → GeCl3⁺ + F + 2 e⁻ (X = Cl)", "ωB97M-V": 13.55, "PBE0-D3(BJ)": 13.43, "r²SCAN-D4": 13.58, "B2GP-PLYP-D3(BJ)": 13.54, "CCSD(T)": 13.65}, {"member": "e⁻ + GeFBr3 → GeBr3⁺ + F + 2 e⁻ (X = Br)", "ωB97M-V": 13.05, "PBE0-D3(BJ)": 12.89, "r²SCAN-D4": 13.04, "B2GP-PLYP-D3(BJ)": 12.99, "CCSD(T)": 13.12}, {"member": "e⁻ + GeFI3 → GeI3⁺ + F + 2 e⁻ (X = I)", "ωB97M-V": 12.43, "PBE0-D3(BJ)": 12.22, "r²SCAN-D4": 12.35, "B2GP-PLYP-D3(BJ)": 12.27, "CCSD(T)": 12.4}, {"member": "e⁻ + GeF(NH2)3 → Ge(NH2)3⁺ + F + 2 e⁻ (X = NH2, amido)", "ωB97M-V": 11.63, "PBE0-D3(BJ)": 11.5, "r²SCAN-D4": 11.66, "B2GP-PLYP-D3(BJ)": 11.62, "CCSD(T)": 11.73}, {"member": "e⁻ + GeF(OH)3 → Ge(OH)3⁺ + F + 2 e⁻ (X = OH, hydroxo)", "ωB97M-V": 13.12, "PBE0-D3(BJ)": 13.0, "r²SCAN-D4": 13.14, "B2GP-PLYP-D3(BJ)": 13.12, "CCSD(T)": 13.23}], "agreement": {"margin": 0.05, "all methods": {"on_each_member's_sign": {"agree": 7, "disagree": 0}, "on_each_pair's_order": {"agree": 21, "disagree": 0}}, "PBE0-D3(BJ) against ωB97M-V": {"on_each_member's_sign": {"agree": 7, "disagree": 0}, "on_each_pair's_order": {"agree": 21, "disagree": 0}, "mean_difference": -0.127, "mean_absolute_difference_as_percent_of_the_mean_size": 1.0, "mean_absolute_difference_in_changes_between_members_as_percent_of_their_mean_size": 7.4}, "r²SCAN-D4 against ωB97M-V": {"on_each_member's_sign": {"agree": 7, "disagree": 0}, "on_each_pair's_order": {"agree": 21, "disagree": 0}, "mean_difference": 0.0343, "mean_absolute_difference_as_percent_of_the_mean_size": 0.5, "mean_absolute_difference_in_changes_between_members_as_percent_of_their_mean_size": 10.8}, "B2GP-PLYP-D3(BJ) against ωB97M-V": {"on_each_member's_sign": {"agree": 7, "disagree": 0}, "on_each_pair's_order": {"agree": 21, "disagree": 0}, "mean_difference": -0.0271, "mean_absolute_difference_as_percent_of_the_mean_size": 0.3, "mean_absolute_difference_in_changes_between_members_as_percent_of_their_mean_size": 8.4}, "CCSD(T) against ωB97M-V": {"on_each_member's_sign": {"agree": 7, "disagree": 0}, "on_each_pair's_order": {"agree": 21, "disagree": 0}, "mean_difference": 0.0914, "mean_absolute_difference_as_percent_of_the_mean_size": 0.8, "mean_absolute_difference_in_changes_between_members_as_percent_of_their_mean_size": 7.9}}}, {"quantity": "the threshold at 0 K of dissociative attachment, with the electron on what remains, in eV", "methods_and_checks": ["A threshold is the least energy that an electron has to bring for the parts at rest, with no barrier or resonance calculated, and a negative one means that the step gives out energy. Single points in PySCF, in a triple-zeta basis with diffuse functions (quadruple zeta for CCSD(T)), on ωB97X-D3(BJ) structures, with a shared spin–orbit shift and, unless the value is vertical, zero-point energy. A member may never have been made. Each ion has the lowest form that any start reached. Other isomers weren't searched for, and may lie lower. Thresholds of attachment aren't checked against measurements."], "members": [{"member": "e⁻ + GeH3F → GeH3⁻ + F (X = H)", "ωB97M-V": 3.69, "PBE0-D3(BJ)": 3.62, "r²SCAN-D4": 3.68, "B2GP-PLYP-D3(BJ)": 3.83, "CCSD(T)": 3.77}, {"member": "e⁻ + GeMe3F → GeMe3⁻ + F (X = Me)", "ωB97M-V": 4.54, "PBE0-D3(BJ)": 4.5, "r²SCAN-D4": 4.56, "B2GP-PLYP-D3(BJ)": 4.6, "CCSD(T)": 4.57}, {"member": "e⁻ + GeFCl3 → GeCl3⁻ + F (X = Cl)", "ωB97M-V": 1.19, "PBE0-D3(BJ)": 1.16, "r²SCAN-D4": 1.27, "B2GP-PLYP-D3(BJ)": 1.27, "CCSD(T)": 1.37}, {"member": "e⁻ + GeFBr3 → GeBr3⁻ + F (X = Br)", "ωB97M-V": 1.06, "PBE0-D3(BJ)": 1.01, "r²SCAN-D4": 1.13, "B2GP-PLYP-D3(BJ)": 1.13, "CCSD(T)": 1.19}, {"member": "e⁻ + GeFI3 → GeI3⁻ + F (X = I)", "ωB97M-V": 0.96, "PBE0-D3(BJ)": 0.92, "r²SCAN-D4": 1.05, "B2GP-PLYP-D3(BJ)": 1.06, "CCSD(T)": 1.09}, {"member": "e⁻ + GeF(NH2)3 → Ge(NH2)3⁻ + F (X = NH2, amido)", "ωB97M-V": 4.07, "PBE0-D3(BJ)": 4.05, "r²SCAN-D4": 4.1, "B2GP-PLYP-D3(BJ)": 4.14, "CCSD(T)": 4.15}, {"member": "e⁻ + GeF(OH)3 → Ge(OH)3⁻ + F (X = OH, hydroxo)", "ωB97M-V": 2.89, "PBE0-D3(BJ)": 2.92, "r²SCAN-D4": 3.0, "B2GP-PLYP-D3(BJ)": 3.01, "CCSD(T)": 3.09}], "agreement": {"margin": 0.05, "all methods": {"on_each_member's_sign": {"agree": 7, "disagree": 0}, "on_each_pair's_order": {"agree": 21, "disagree": 0}}, "PBE0-D3(BJ) against ωB97M-V": {"on_each_member's_sign": {"agree": 7, "disagree": 0}, "on_each_pair's_order": {"agree": 21, "disagree": 0}, "mean_difference": -0.0314, "mean_absolute_difference_as_percent_of_the_mean_size": 1.5, "mean_absolute_difference_in_changes_between_members_as_percent_of_their_mean_size": 1.9}, "r²SCAN-D4 against ωB97M-V": {"on_each_member's_sign": {"agree": 7, "disagree": 0}, "on_each_pair's_order": {"agree": 21, "disagree": 0}, "mean_difference": 0.0557, "mean_absolute_difference_as_percent_of_the_mean_size": 2.2, "mean_absolute_difference_in_changes_between_members_as_percent_of_their_mean_size": 2.9}, "B2GP-PLYP-D3(BJ) against ωB97M-V": {"on_each_member's_sign": {"agree": 7, "disagree": 0}, "on_each_pair's_order": {"agree": 21, "disagree": 0}, "mean_difference": 0.0914, "mean_absolute_difference_as_percent_of_the_mean_size": 3.5, "mean_absolute_difference_in_changes_between_members_as_percent_of_their_mean_size": 1.9}, "CCSD(T) against ωB97M-V": {"on_each_member's_sign": {"agree": 7, "disagree": 0}, "on_each_pair's_order": {"agree": 21, "disagree": 0}, "mean_difference": 0.119, "mean_absolute_difference_as_percent_of_the_mean_size": 4.5, "mean_absolute_difference_in_changes_between_members_as_percent_of_their_mean_size": 3.9}}}]}